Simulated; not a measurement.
{"series": "infrared bands: dissociative adsorption, as the reaction changes (crystal: Si₀.₅Ge₀.₅; face: (001)-2×1; cover of the other sites: none; at the two atoms of one dimer (bare Si and bare Si))", "what_changes": "the reaction", "about": "These values are gathered from the members' own records, and the series may have further members that aren't given here. A pair of members is compared in the methods that have both. The methods disagree on it if two put it in opposite orders, each by more than any stated margin, and it's otherwise too close to tell if one is within that margin. Signs are counted likewise. A percentage is null where the mean size is within the margin. Agreement between methods doesn't show that they're right.", "quantities": [{"quantity": "the harmonic wavenumber of the mean A–H stretch of AH, after the step, in cm⁻¹", "methods_and_checks": ["Plane-wave PAW DFT on slabs in VASP 6.6.1, with each method's force constants at its own minimum, for the atoms around the named group alone. In the quantity's name, M stands for an added group's central atom, A for one of the face's own atoms other than C, N, O or a chalcogen, and Hal for a halogen. A mean is over r²SCAN+rVV10's modes of that motion, by our code's assignment, whatever their phase or intensity, so neither it nor a highest mode need be where a member's band peaks. The other methods' modes are matched to those. Anharmonicity, which these values lack, lowers a stretch of H by about 4%, or more if it's hydrogen-bonded. Against 31 measured bands of groups on semiconductors, r²SCAN+rVV10's wavenumbers (with anharmonicity for stretches of H, and otherwise harmonic) are a median 0.6% off, or 12 cm⁻¹, with 12 too high. 30 are within 6%, and the worst is 7% off. Of 23 differences of 20 cm⁻¹ or more between like bands, 23 have the right sign, and their median error is 30%. That passed our marks, which were a median of 2.5%, nine in ten within 6%, four signs in five, and differences to 50%."], "members": [{"member": "AsH₃(g) → AsH₂* + H*", "note": "Here it's the mean Si–H stretch of SiH on Ge and two Si.", "r²SCAN+rVV10": 2161.0, "rev-vdW-DF2": 2080.0, "PBEsol": 2094.0}, {"member": "BH₃(g) → BH₂* + H*", "note": "Here it's the mean Si–H stretch of SiH on two Ge and Si.", "r²SCAN+rVV10": 2124.0, "rev-vdW-DF2": 2043.0}, {"member": "GeH₄(g) → GeH₃* + H*", "note": "Here it's the mean Si–H stretch of SiH on two Ge and Si.", "r²SCAN+rVV10": 2156.0, "rev-vdW-DF2": 2070.0, "PBEsol": 2087.0}, {"member": "SiH₂Cl₂(g) → SiHCl₂* + H*", "note": "Here it's the mean Si–H stretch of SiH on two Ge and Si.", "r²SCAN+rVV10": 2160.0, "rev-vdW-DF2": 2077.0, "PBEsol": 2092.0}, {"member": "SiH₃CH₃(g) → SiH₂CH₃* + H*", "note": "Here it's the mean Si–H stretch of SiH on two Ge and Si.", "r²SCAN+rVV10": 2152.0, "rev-vdW-DF2": 2065.0, "PBEsol": 2081.0}, {"member": "SiH₄(g) → SiH₃* + H*", "note": "Here it's the mean Si–H stretch of SiH on two Ge and Si.", "r²SCAN+rVV10": 2154.0, "rev-vdW-DF2": 2069.0, "PBEsol": 2084.0}, {"member": "Si₂H₆(g) → Si₂H₅* + H*", "note": "Here it's the mean Si–H stretch of SiH on two Ge and Si.", "r²SCAN+rVV10": 2154.0, "rev-vdW-DF2": 2069.0, "PBEsol": 2085.0}], "agreement": {"margin": 10.0, "all methods": {"on_each_member's_sign": {"agree": 7, "disagree": 0}, "on_each_pair's_order": {"agree": 6, "disagree": 0, "too_close_to_tell": 15}}, "rev-vdW-DF2 against r²SCAN+rVV10": {"on_each_member's_sign": {"agree": 7, "disagree": 0}, "on_each_pair's_order": {"agree": 6, "disagree": 0, "too_close_to_tell": 15}, "mean_difference": -84.0, "mean_absolute_difference_as_percent_of_the_mean_size": 3.9, "mean_absolute_difference_in_changes_between_members_as_percent_of_their_mean_size": 23.3}, "PBEsol against r²SCAN+rVV10": {"on_each_member's_sign": {"agree": 6, "disagree": 0}, "on_each_pair's_order": {"agree": 0, "disagree": 0, "too_close_to_tell": 15}, "mean_difference": -69.0, "mean_absolute_difference_as_percent_of_the_mean_size": 3.2, "mean_absolute_difference_in_changes_between_members_as_percent_of_their_mean_size": null}}}, {"quantity": "the harmonic wavenumber of the mean M–H stretch of MH₂, after the step, in cm⁻¹", "methods_and_checks": ["Plane-wave PAW DFT on slabs in VASP 6.6.1, with each method's force constants at its own minimum, for the atoms around the named group alone. In the quantity's name, M stands for an added group's central atom, A for one of the face's own atoms other than C, N, O or a chalcogen, and Hal for a halogen. A mean is over r²SCAN+rVV10's modes of that motion, by our code's assignment, whatever their phase or intensity, so neither it nor a highest mode need be where a member's band peaks. The other methods' modes are matched to those. Anharmonicity, which these values lack, lowers a stretch of H by about 4%, or more if it's hydrogen-bonded. Against 31 measured bands of groups on semiconductors, r²SCAN+rVV10's wavenumbers (with anharmonicity for stretches of H, and otherwise harmonic) are a median 0.6% off, or 12 cm⁻¹, with 12 too high. 30 are within 6%, and the worst is 7% off. Of 23 differences of 20 cm⁻¹ or more between like bands, 23 have the right sign, and their median error is 30%. That passed our marks, which were a median of 2.5%, nine in ten within 6%, four signs in five, and differences to 50%."], "members": [{"member": "AsH₃(g) → AsH₂* + H*", "note": "Here it's the mean As–H stretch of AsH₂ on Si.", "r²SCAN+rVV10": 2135.0, "rev-vdW-DF2": 2046.0, "PBEsol": 2063.0}, {"member": "BH₃(g) → BH₂* + H*", "note": "Here it's the mean B–H stretch of BH₂ on Si.", "r²SCAN+rVV10": 2604.0, "rev-vdW-DF2": 2539.0}, {"member": "SiH₃CH₃(g) → SiH₂CH₃* + H*", "note": "Here it's the mean Si–H stretch of SiH₂ on C and Si.", "r²SCAN+rVV10": 2184.0, "rev-vdW-DF2": 2112.0, "PBEsol": 2123.0}, {"member": "Si₂H₆(g) → Si₂H₅* + H*", "note": "Here it's the mean Si–H stretch of SiH₂ on two Si.", "r²SCAN+rVV10": 2185.0, "rev-vdW-DF2": 2112.0, "PBEsol": 2120.0}], "agreement": {"margin": 10.0, "all methods": {"on_each_member's_sign": {"agree": 4, "disagree": 0}, "on_each_pair's_order": {"agree": 5, "disagree": 0, "too_close_to_tell": 1}}, "rev-vdW-DF2 against r²SCAN+rVV10": {"on_each_member's_sign": {"agree": 4, "disagree": 0}, "on_each_pair's_order": {"agree": 5, "disagree": 0, "too_close_to_tell": 1}, "mean_difference": -74.8, "mean_absolute_difference_as_percent_of_the_mean_size": 3.3, "mean_absolute_difference_in_changes_between_members_as_percent_of_their_mean_size": 5.2}, "PBEsol against r²SCAN+rVV10": {"on_each_member's_sign": {"agree": 3, "disagree": 0}, "on_each_pair's_order": {"agree": 2, "disagree": 0, "too_close_to_tell": 1}, "mean_difference": -66.0, "mean_absolute_difference_as_percent_of_the_mean_size": 3.0, "mean_absolute_difference_in_changes_between_members_as_percent_of_their_mean_size": 22.0}}}, {"quantity": "the harmonic wavenumber of the mean scissor of MH₂, after the step, in cm⁻¹", "methods_and_checks": ["Plane-wave PAW DFT on slabs in VASP 6.6.1, with each method's force constants at its own minimum, for the atoms around the named group alone. In the quantity's name, M stands for an added group's central atom, A for one of the face's own atoms other than C, N, O or a chalcogen, and Hal for a halogen. A mean is over r²SCAN+rVV10's modes of that motion, by our code's assignment, whatever their phase or intensity, so neither it nor a highest mode need be where a member's band peaks. The other methods' modes are matched to those. Anharmonicity, which these values lack, lowers a stretch of H by about 4%, or more if it's hydrogen-bonded. Against 31 measured bands of groups on semiconductors, r²SCAN+rVV10's wavenumbers (with anharmonicity for stretches of H, and otherwise harmonic) are a median 0.6% off, or 12 cm⁻¹, with 12 too high. 30 are within 6%, and the worst is 7% off. Of 23 differences of 20 cm⁻¹ or more between like bands, 23 have the right sign, and their median error is 30%. That passed our marks, which were a median of 2.5%, nine in ten within 6%, four signs in five, and differences to 50%."], "members": [{"member": "AsH₃(g) → AsH₂* + H*", "note": "Here it's the mean scissor of AsH₂ on Si.", "r²SCAN+rVV10": 970.0, "rev-vdW-DF2": 937.0, "PBEsol": 926.0}, {"member": "BH₃(g) → BH₂* + H*", "note": "Here it's the mean scissor of BH₂ on Si.", "r²SCAN+rVV10": 1099.0, "rev-vdW-DF2": 1067.0}, {"member": "SiH₃CH₃(g) → SiH₂CH₃* + H*", "note": "Here it's the mean scissor of SiH₂ on C and Si.", "r²SCAN+rVV10": 934.0, "rev-vdW-DF2": 901.0, "PBEsol": 885.0}, {"member": "Si₂H₆(g) → Si₂H₅* + H*", "note": "Here it's the mean scissor of SiH₂ on two Si.", "r²SCAN+rVV10": 911.0, "rev-vdW-DF2": 878.0, "PBEsol": 857.0}], "agreement": {"margin": 10.0, "all methods": {"on_each_member's_sign": {"agree": 4, "disagree": 0}, "on_each_pair's_order": {"agree": 6, "disagree": 0}}, "rev-vdW-DF2 against r²SCAN+rVV10": {"on_each_member's_sign": {"agree": 4, "disagree": 0}, "on_each_pair's_order": {"agree": 6, "disagree": 0}, "mean_difference": -32.8, "mean_absolute_difference_as_percent_of_the_mean_size": 3.3, "mean_absolute_difference_in_changes_between_members_as_percent_of_their_mean_size": 0.5}, "PBEsol against r²SCAN+rVV10": {"on_each_member's_sign": {"agree": 3, "disagree": 0}, "on_each_pair's_order": {"agree": 3, "disagree": 0}, "mean_difference": -49.0, "mean_absolute_difference_as_percent_of_the_mean_size": 5.2, "mean_absolute_difference_in_changes_between_members_as_percent_of_their_mean_size": 16.9}}}, {"quantity": "the harmonic wavenumber of the mean M–H stretch of MH₃, after the step, in cm⁻¹", "methods_and_checks": ["Plane-wave PAW DFT on slabs in VASP 6.6.1, with each method's force constants at its own minimum, for the atoms around the named group alone. In the quantity's name, M stands for an added group's central atom, A for one of the face's own atoms other than C, N, O or a chalcogen, and Hal for a halogen. A mean is over r²SCAN+rVV10's modes of that motion, by our code's assignment, whatever their phase or intensity, so neither it nor a highest mode need be where a member's band peaks. The other methods' modes are matched to those. Anharmonicity, which these values lack, lowers a stretch of H by about 4%, or more if it's hydrogen-bonded. Against 31 measured bands of groups on semiconductors, r²SCAN+rVV10's wavenumbers (with anharmonicity for stretches of H, and otherwise harmonic) are a median 0.6% off, or 12 cm⁻¹, with 12 too high. 30 are within 6%, and the worst is 7% off. Of 23 differences of 20 cm⁻¹ or more between like bands, 23 have the right sign, and their median error is 30%. That passed our marks, which were a median of 2.5%, nine in ten within 6%, four signs in five, and differences to 50%."], "members": [{"member": "GeH₄(g) → GeH₃* + H*", "note": "Here it's the mean Ge–H stretch of GeH₃ on Si.", "r²SCAN+rVV10": 2129.0, "rev-vdW-DF2": 2048.0, "PBEsol": 2077.0}, {"member": "SiH₄(g) → SiH₃* + H*", "note": "Here it's the mean Si–H stretch of SiH₃ on Si.", "r²SCAN+rVV10": 2204.0, "rev-vdW-DF2": 2131.0, "PBEsol": 2140.0}, {"member": "Si₂H₆(g) → Si₂H₅* + H*", "note": "Here it's the mean Si–H stretch of SiH₃ on Si.", "r²SCAN+rVV10": 2193.0, "rev-vdW-DF2": 2120.0, "PBEsol": 2104.0}], "agreement": {"margin": 10.0, "all methods": {"on_each_member's_sign": {"agree": 3, "disagree": 0}, "on_each_pair's_order": {"agree": 3, "disagree": 0}}, "rev-vdW-DF2 against r²SCAN+rVV10": {"on_each_member's_sign": {"agree": 3, "disagree": 0}, "on_each_pair's_order": {"agree": 3, "disagree": 0}, "mean_difference": -75.7, "mean_absolute_difference_as_percent_of_the_mean_size": 3.5, "mean_absolute_difference_in_changes_between_members_as_percent_of_their_mean_size": 10.7}, "PBEsol against r²SCAN+rVV10": {"on_each_member's_sign": {"agree": 3, "disagree": 0}, "on_each_pair's_order": {"agree": 3, "disagree": 0}, "mean_difference": -68.3, "mean_absolute_difference_as_percent_of_the_mean_size": 3.1, "mean_absolute_difference_in_changes_between_members_as_percent_of_their_mean_size": 49.3}}}, {"quantity": "the harmonic wavenumber of the mean umbrella of MH₃, after the step, in cm⁻¹", "methods_and_checks": ["Plane-wave PAW DFT on slabs in VASP 6.6.1, with each method's force constants at its own minimum, for the atoms around the named group alone. In the quantity's name, M stands for an added group's central atom, A for one of the face's own atoms other than C, N, O or a chalcogen, and Hal for a halogen. A mean is over r²SCAN+rVV10's modes of that motion, by our code's assignment, whatever their phase or intensity, so neither it nor a highest mode need be where a member's band peaks. The other methods' modes are matched to those. Anharmonicity, which these values lack, lowers a stretch of H by about 4%, or more if it's hydrogen-bonded. Against 31 measured bands of groups on semiconductors, r²SCAN+rVV10's wavenumbers (with anharmonicity for stretches of H, and otherwise harmonic) are a median 0.6% off, or 12 cm⁻¹, with 12 too high. 30 are within 6%, and the worst is 7% off. Of 23 differences of 20 cm⁻¹ or more between like bands, 23 have the right sign, and their median error is 30%. That passed our marks, which were a median of 2.5%, nine in ten within 6%, four signs in five, and differences to 50%."], "members": [{"member": "GeH₄(g) → GeH₃* + H*", "note": "Here it's the mean umbrella of GeH₃ on Si.", "r²SCAN+rVV10": 773.0, "rev-vdW-DF2": 747.0, "PBEsol": 737.0}, {"member": "SiH₄(g) → SiH₃* + H*", "note": "Here it's the mean umbrella of SiH₃ on Si.", "r²SCAN+rVV10": 858.0, "rev-vdW-DF2": 830.0, "PBEsol": 805.0}, {"member": "Si₂H₆(g) → Si₂H₅* + H*", "note": "Here it's the mean umbrella of SiH₃ on Si.", "r²SCAN+rVV10": 855.0, "rev-vdW-DF2": 827.0, "PBEsol": 798.0}], "agreement": {"margin": 10.0, "all methods": {"on_each_member's_sign": {"agree": 3, "disagree": 0}, "on_each_pair's_order": {"agree": 2, "disagree": 0, "too_close_to_tell": 1}}, "rev-vdW-DF2 against r²SCAN+rVV10": {"on_each_member's_sign": {"agree": 3, "disagree": 0}, "on_each_pair's_order": {"agree": 2, "disagree": 0, "too_close_to_tell": 1}, "mean_difference": -27.3, "mean_absolute_difference_as_percent_of_the_mean_size": 3.3, "mean_absolute_difference_in_changes_between_members_as_percent_of_their_mean_size": 2.4}, "PBEsol against r²SCAN+rVV10": {"on_each_member's_sign": {"agree": 3, "disagree": 0}, "on_each_pair's_order": {"agree": 2, "disagree": 0, "too_close_to_tell": 1}, "mean_difference": -48.7, "mean_absolute_difference_as_percent_of_the_mean_size": 5.9, "mean_absolute_difference_in_changes_between_members_as_percent_of_their_mean_size": 24.7}}}, {"quantity": "the harmonic wavenumber of the highest heavy-atom stretch of MH₃, after the step, in cm⁻¹", "methods_and_checks": ["Plane-wave PAW DFT on slabs in VASP 6.6.1, with each method's force constants at its own minimum, for the atoms around the named group alone. In the quantity's name, M stands for an added group's central atom, A for one of the face's own atoms other than C, N, O or a chalcogen, and Hal for a halogen. A mean is over r²SCAN+rVV10's modes of that motion, by our code's assignment, whatever their phase or intensity, so neither it nor a highest mode need be where a member's band peaks. The other methods' modes are matched to those. Anharmonicity, which these values lack, lowers a stretch of H by about 4%, or more if it's hydrogen-bonded. Against 31 measured bands of groups on semiconductors, r²SCAN+rVV10's wavenumbers (with anharmonicity for stretches of H, and otherwise harmonic) are a median 0.6% off, or 12 cm⁻¹, with 12 too high. 30 are within 6%, and the worst is 7% off. Of 23 differences of 20 cm⁻¹ or more between like bands, 23 have the right sign, and their median error is 30%. That passed our marks, which were a median of 2.5%, nine in ten within 6%, four signs in five, and differences to 50%."], "members": [{"member": "GeH₄(g) → GeH₃* + H*", "note": "Here it's the highest heavy-atom stretch of GeH₃ on Si.", "r²SCAN+rVV10": 418.0, "rev-vdW-DF2": 403.0, "PBEsol": 406.0}, {"member": "SiH₄(g) → SiH₃* + H*", "note": "Here it's the highest heavy-atom stretch of SiH₃ on Si.", "r²SCAN+rVV10": 466.0, "rev-vdW-DF2": 450.0, "PBEsol": 451.0}], "agreement": {"margin": 10.0, "all methods": {"on_each_member's_sign": {"agree": 2, "disagree": 0}, "on_each_pair's_order": {"agree": 1, "disagree": 0}}, "rev-vdW-DF2 against r²SCAN+rVV10": {"on_each_member's_sign": {"agree": 2, "disagree": 0}, "on_each_pair's_order": {"agree": 1, "disagree": 0}, "mean_difference": -15.5, "mean_absolute_difference_as_percent_of_the_mean_size": 3.5, "mean_absolute_difference_in_changes_between_members_as_percent_of_their_mean_size": 2.1}, "PBEsol against r²SCAN+rVV10": {"on_each_member's_sign": {"agree": 2, "disagree": 0}, "on_each_pair's_order": {"agree": 1, "disagree": 0}, "mean_difference": -13.5, "mean_absolute_difference_as_percent_of_the_mean_size": 3.1, "mean_absolute_difference_in_changes_between_members_as_percent_of_their_mean_size": 6.2}}}]}